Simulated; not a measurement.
{"formula": "Tl2Pd3(P2O7)2", "space_group": "Imma", "property": "relaxed structure and formation energy", "method": {"name": "r²SCAN", "program": "our DFT code", "known_error": "On oxides and halides in our tests, it missed measured formation enthalpies by 0.07 eV per atom and volumes by 1% on average. Its competing phases and elements may have used any of our builds. Put on one zero, their energies agreed within 0.13 meV per atom in nine of ten, but about one magnetic run in fifty ended in another state."}, "notes": ["A learned potential took the relaxation's first steps, and DFT finished it. No distortion of lower symmetry was looked for, except any that an order of spins or orbitals brings, so the crystal may be unstable against one.", "The values with spin–orbit coupling rest on a further run, with no atom moved. All the others leave it out. In our tests on six compounds, our DFT code and VASP differed by 0.01 eV per atom on average in the coupling's effect on the formation energy.", "The hull is built from a list of measured and predicted phases of these elements, in the same method. Most of those were relaxed by a learned potential and then loosely by DFT, which in a few left the potential's cell as it was.", "In our tests the cohesive energies of 22 transition metals missed by 0.4 eV per atom on average, and a compound carries its elements' errors in proportion.", "Without spin–orbit coupling, which lowers free atoms of Tl, Pb, Bi and Po, the cohesive energy is too high.", "A label such as Pd1 counts that element's sites, in the structure's order.", "Our list of phases has no other structure of this formula, so none was compared.", "In our tests on compounds of Rh, Ir, Pd, Pt or Au with oxygen or a halogen, the gap in r²SCAN was typically 30 to 50% narrower than HSE06's, which may itself be too wide."], "structure": {"cell": {"a": 10.011, "b": 14.091, "c": 10.034}, "sites": [["Tl", "8h", 0, 0.0258, 0.3116], ["Pd", "4a", 0, 0, 0], ["Pd", "4c", 0.25, 0.25, 0.25], ["Pd", "4e", 0, 0.25, 0.55], ["P", "16j", 0.2187, 0.1495, 0.978], ["O", "8i", 0.1682, 0.25, 0.9209], ["O", "16j", 0.1324, 0.142, 0.5545], ["O", "16j", 0.1426, 0.0733, 0.9028], ["O", "16j", 0.1867, 0.1465, 0.1269]], "relaxed_in": "r²SCAN", "before_relaxation": {"source": "a calculated one from the Materials Project", "space_group": "Imma", "cell": {"a": 10.006, "b": 14.043, "c": 9.945}, "sites": [["Tl", "8h", 0, 0.027, 0.3131], ["Pd", "4a", 0, 0, 0], ["Pd", "4c", 0.25, 0.25, 0.25], ["Pd", "4e", 0, 0.25, 0.5567], ["P", "16j", 0.2193, 0.1492, 0.9744], ["O", "8i", 0.1683, 0.25, 0.9178], ["O", "16j", 0.1326, 0.1419, 0.5607], ["O", "16j", 0.1423, 0.0727, 0.9001], ["O", "16j", 0.1896, 0.1462, 0.1247]]}}, "values": {"formation_energy_eV_per_atom": -1.727, "energy_above_hull_meV_per_atom": 0, "cohesive_energy_eV_per_atom": 4.76, "band_gap_eV": 1.73, "gap_is_direct": false, "least_direct_gap_eV": 1.8, "density_g_per_cm3": 5.05, "volume_Å3_per_atom": 15.39, "magnetic_order": "none", "formation_energy_with_spin_orbit_eV_per_atom": -1.711, "band_gap_with_spin_orbit_eV": 1.7, "least_direct_gap_with_spin_orbit_eV": 1.77, "dimensions_of_bonding": 3, "is_polar": false, "nearest_neighbours_Å": {"P–O": 1.52, "Pd–O": 2.01, "Tl–O": 2.93}, "neighbours": {"Tl": "8 O at 2.93 to 3.22 Å and 1 Pd at 3.15 Å [distorted TlO₈ cube; 2 more O at 3.62 Å]", "Pd1": "4 O at 2.01 Å and 2 Tl at 3.15 Å [PdO₄ square]", "Pd2 and Pd3": "4 O at 2.01 to 2.02 Å [PdO₄ square, angles 82 to 98°]", "P": "4 O (1 at 1.52, 2 at 1.53 and 1 at 1.61 Å)", "O1": "2 P at 1.61 Å (123° apart)", "O2": "1 P at 1.53 Å, 1 Pd at 2.02 Å (P–O–Pd 126°) and 2 Tl at 3.02 and 3.22 Å", "O3 and O4": "1 P at 1.52 to 1.53 Å, 1 Pd at 2.01 Å (P–O–Pd 119 to 121°) and 1 Tl at 2.93 to 3.13 Å"}, "shortest_distances_of_other_pairs_Å": {"Tl–Tl": 3.85, "Pd–Pd": 3.92}, "lowest_mixture_of_other_formulas": [{"formula": "TlPdPO4", "space_group": "C2/c", "share_of_atoms": 0.609, "formation_energy_eV_per_atom": -1.608, "structure_is_by_analogy": true}, {"formula": "PdP2O6", "space_group": "Pmna", "share_of_atoms": 0.391, "formation_energy_eV_per_atom": -1.869, "structure_is_from": "the Materials Project"}], "energy_above_that_mixture_meV_per_atom": -17}, "notes_on_the_results": {"notes": ["Through its 8 O, Tl shares a face with 1 Tl, edges with 3 Pd, and corners with 2 Pd and 8 P. Through its 4 O, Pd1 shares edges with 2 Tl, and corners with 4 P. Through its 4 O, Pd2 shares corners with 4 Tl and 4 P. Through its 4 O, Pd3 shares edges with 4 Tl, and corners with 4 P. Through its 4 O, P shares corners with 4 Tl, 3 Pd and 1 P (P–O–P 123°).", "The formation energy is relative to hcp Tl, fcc Pd (ferromagnetic in r²SCAN, unlike the real metal; the moments lower that metal by about 10 meV per Pd atom), black P (measured enthalpies usually start from red P or else from white P, which lies higher) and O₂ molecules.", "The relaxed crystal is itself among the listed phases, one from the Materials Project, and the Materials Project or the COD lists a sample in its space group.", "No moments survive from a start with parallel spins.", "The band gap is indirect, from Γ to the zone-boundary point k = (0, 1, 0). The least direct gap lies at Γ. Here k is in the reciprocal axes of the conventional cell."]}, "run_times": {"relaxation_and_ground_state": ["The learned potential PET-MAD, first guess at the structure, which DFT may not use (46 atoms): 16 s on 4 vCPUs (Intel Xeon).", "Our DFT code, r²SCAN single point, 2 runs (46 atoms): 16 s (16 k-points, spin-polarised) and 22 s (72 k-points) on 16 vCPUs (AMD EPYC).", "Our DFT code, r²SCAN single point (46 atoms, 2×2×2 k-mesh): 20 s on 4 vCPUs (AMD EPYC).", "Our DFT code, r²SCAN relaxation (46 atoms, 16 k-points, 8 steps): 14 s on 16 vCPUs (AMD EPYC).", "Our DFT code, r²SCAN single point with band energies, 2 runs (46 atoms, 16 k-points): 18 s (bands at 18 k-points) and 32 s (bands at 37 k-points) on 16 vCPUs (AMD EPYC).", "Our DFT code, r²SCAN+SOC single point with band energies (46 atoms, 2×2×2 k-mesh, bands at 8 k-points): 26 s on 16 vCPUs (AMD EPYC).", "Together these used 37 vCPU-minutes."]}}